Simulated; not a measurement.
{"formula": "BaCaNi3", "space_group": "P3m1", "property": "plasma frequency and Fermi velocity", "method": {"name": "r²SCAN+rVV10", "program": "The DFT code and BoltzTraP2 26.3.1", "known_error": "In our tests on 28 metals, its plasma frequencies missed the measured ones by 13% in the median and were mostly too high, most of all in the magnets Fe and FeSn, at 1.7 and 2.6 times the measured."}, "notes": ["BoltzTraP2 interpolated the bands from 202 irreducible k-points. The sums over the Fermi surface are at 300 K, without spin–orbit coupling. The plasma frequency is Drude's, unscreened. All electrons are taken to have one mean free path λ, which isn't calculated. Correlations that make electrons heavier are left out.", "These are the figures of the magnetic order that is given, and can change much with that order."], "caution": "The crystal's structure or ground state is in some doubt; see the notes after the results.", "values": {"plasma_frequency_eV": 2.85, "rms_fermi_velocity_1e5_m_per_s": 3.48, "resistivity_times_mean_free_path_1e-16_ohm_m2": 24.1, "lowest_plasma_frequency_eV": 2.25, "highest_plasma_frequency_eV": 3.11, "resistivity_times_mean_free_path_along_best_axis_1e-16_ohm_m2": 19.9, "resistivity_times_mean_free_path_along_worst_axis_1e-16_ohm_m2": 41.6, "spin_polarisation_of_current_percent": -7}, "structure": {"cell": {"a": 4.056, "c": 8.593}, "sites": [["Ba", "1a", 0, 0, 0], ["Ca", "1b", "1/3", "2/3", 0.4506], ["Ni", "1a", 0, 0, 0.6734], ["Ni", "1b", "1/3", "2/3", 0.7528], ["Ni", "1c", "2/3", "1/3", 0.7037]], "relaxed_in": "r²SCAN+rVV10", "starting_structure": "a calculated one from the Open Quantum Materials Database"}, "ground_state": {"method": "r²SCAN+rVV10", "program": "dft", "energy_above_hull_meV_per_atom": 62, "magnetic_order": "ferromagnetic", "kind_of_order_is_decided_in_this_method": false}, "notes_on_the_results": {"notes": ["The plasma frequency is 3.11 eV in the ab plane and 2.25 along c, with a root mean square of 2.85.", "The resistivity times λ is 19.9 × 10⁻¹⁶ Ω m² in the ab plane and 41.6 along c, with a harmonic mean of 24.1.", "The mean plasma frequency is 1.95 eV for the majority spin and 2.08 eV for the minority spin, which add in squares. In these sums the two spins have 0.18 and 0.45 states per eV and atom, with root-mean-square velocities of 4.50 and 3.00 × 10⁵ m/s. With one relaxation time, the current's spin polarisation is 7%, in favour of the minority spin.", "The remaining notes are on the crystal's structure and ground state.", "The magnetic order is undecided, since the lowest states are too close to rank with confidence. DFT often gives a metal weak moments that the real one lacks, so this one's may not be real."]}, "run_times": {"this_property": ["r²SCAN+rVV10 single point with band energies, 3 runs (5 atoms, 882 k-points, spin-polarised): from 22 s (bands at 98 k-points) to 42 s (bands at 320 k-points) on 16 vCPUs (AMD EPYC), summing to 90 s.", "BoltzTraP2, band interpolation and Boltzmann transport, 2 runs (5 atoms, 11 bands): 6 s (98 irreducible k-points) and 7 s (202 irreducible k-points) on 4 vCPUs (Intel Xeon).", "Together these used 25 vCPU-minutes."]}}